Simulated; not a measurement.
{"formula": "NbVPd2", "space_group": "P4/mmm", "property": "plasma frequency and Fermi velocity", "method": {"name": "r²SCAN", "program": "The DFT code and BoltzTraP2 26.3.1", "known_error": "In our tests on 28 metals, its plasma frequencies missed the measured ones by 13% in the median and were mostly too high, most of all in the magnets Fe and FeSn, at 1.7 and 2.6 times the measured."}, "notes": ["BoltzTraP2 interpolated the bands from 405 irreducible k-points. The sums over the Fermi surface are at 300 K, without spin–orbit coupling. The plasma frequency is Drude's, unscreened. All electrons are taken to have one mean free path λ, which isn't calculated. Correlations that make electrons heavier are left out.", "These are the figures of the magnetic order that is given, and can change much with that order.", "The remaining notes are on the crystal's structure and ground state.", "r²SCAN can give a metal moments that are too large, or that the real one lacks, and can choose the wrong order."], "structure": {"cell": {"a": 3.884, "c": 4.022}, "sites": [["Nb", "1a", 0, 0, 0], ["V", "1c", 0.5, 0.5, 0], ["Pd", "2e", 0, 0.5, 0.5]], "relaxed_in": "r²SCAN", "starting_structure": "a calculated one from the Alexandria database"}, "values": {"plasma_frequency_eV": 4.56, "rms_fermi_velocity_1e5_m_per_s": 3.35, "resistivity_times_mean_free_path_1e-16_ohm_m2": 8.77, "lowest_plasma_frequency_eV": 4.3, "highest_plasma_frequency_eV": 5.03, "resistivity_times_mean_free_path_along_best_axis_1e-16_ohm_m2": 8.49, "resistivity_times_mean_free_path_along_worst_axis_1e-16_ohm_m2": 8.91}, "ground_state": {"method": "r²SCAN", "program": "dft", "energy_above_hull_meV_per_atom": 96, "magnetic_order": "antiferromagnetic"}, "notes_on_the_results": {"notes": ["The plasma frequency is 4.30 eV in the ab plane and 5.03 along c, with a root mean square of 4.56. On their own k-mesh, these sums have 1.07 states per eV and atom at the Fermi level.", "The resistivity times λ is 8.91 × 10⁻¹⁶ Ω m² in the ab plane and 8.49 along c, with a harmonic mean of 8.77."]}, "run_times": {"this_property": ["r²SCAN single point with band energies, 5 runs (8 atoms, 12×12×12 k-mesh, spin-polarised): from 22 s (bands at 66 k-points) to 48 s (bands at 320 k-points) on 16 vCPUs (Intel Xeon), summing to 2.9 min.", "BoltzTraP2, band interpolation and Boltzmann transport, 3 runs (8 atoms, 18 bands): from 9 s (66 irreducible k-points) to 11 s (405 irreducible k-points) on 4 vCPUs (AMD EPYC), summing to 31 s.", "Together these used 49 vCPU-minutes."]}}